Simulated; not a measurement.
{"formula": "SrSe", "space_group": "P6_3/mmc", "property": "band gap", "method": {"name": "HSE06, without phonons or spin–orbit coupling, but for the values that name the coupling", "program": "dft", "known_error": "In our tests on 150 semiconductors to which it gave 1 to 4 eV, HSE06 missed the measured gap by 0.3 eV on average, and was up to about 1 eV too narrow in ionic ones."}, "notes": ["The change that spin–orbit coupling makes to the gap is from HSE06 made self-consistent with it.", "In our tests on 16 gaps under 4 eV, HSE06 with the coupling was 0.2 eV narrower than measured on average, and it can be 1 eV narrower in an ionic crystal."], "values": {"band_gap_eV": 3.29, "gap_type": "indirect", "valence_top_at": "Γ", "conduction_bottom_at": "M", "least_direct_gap_eV": 3.44, "least_direct_gap_at": "Γ", "band_gap_with_spin_orbit_eV": 3.14, "least_direct_gap_with_spin_orbit_eV": 3.29}, "measured": ["Measured on SrSe (NaCl type, Fm-3m): band gap 3.81 eV (single crystal, 2 K, indirect, X conduction band to Γ valence band).", "Measured on SrSe (NaCl structure, Fm-3m): band gap 3.81 eV (2 K, indirect, X-Gamma).", "Measured on SrSe (NaCl type, Fm-3m): optical gap 3.73 eV (300 K, absorption edge).", "Measured on SrSe (phase not stated): smallest direct gap 4.47 eV (2 K, at X).", "Measured on SrSe (NaCl type, Fm-3m): smallest direct gap 4.47 eV (single crystal, 2 K, direct gap at X point)."], "structure": {"cell": {"a": 4.329, "c": 7.586}, "sites": [["Sr", "2a", 0, 0, 0], ["Se", "2c", "1/3", "2/3", 0.25]], "relaxed_in": "r²SCAN+rVV10", "starting_structure": "a calculated one from the Alexandria database"}, "ground_state": {"method": "r²SCAN+rVV10", "program": "dft", "energy_above_hull_meV_per_atom": 96, "band_gap_eV": 2.81, "magnetic_order": "none"}, "notes_on_the_results": {"notes": ["The remaining notes are on the crystal's structure and ground state.", "The crystal lies 96 meV per atom above another structure of this formula, a measured one (COD 9008729) in space group Fm-3m."]}, "run_times": {"this_property": ["HSE06 single point with band energies (4 atoms, 81 k-points, bands at 1 k-point): 12 s on 16 vCPUs (AMD EPYC).", "r²SCAN+SOC single point with band energies (4 atoms, 75 k-points, with a search for the band edges over many further k-points): 5 s on 16 vCPUs (AMD EPYC).", "HSE06+SOC single point with band energies (4 atoms, 81 k-points, bands at 1 k-point): 33 s on 16 vCPUs (AMD EPYC).", "r²SCAN single point, 2 runs (4 atoms): 5 s (81 k-points) and 7 s (405 k-points) on 4 vCPUs (AMD EPYC).", "r²SCAN single point with band energies, 2 runs (4 atoms, 81 k-points): 5 s (bands at 8 k-points) and 9 s (bands at 65 k-points) on 4 vCPUs (AMD EPYC).", "Together these used 15 vCPU-minutes."]}}